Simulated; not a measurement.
{"formula": "MnCm6Si2S14", "space_group": "P3", "property": "refractive index and optical absorption", "method": {"name": "r²SCAN by independent particles, moved to HSE06's gap, without excitons, local fields, phonons or spin–orbit coupling", "program": "dft", "known_error": "We have no test on magnets, and in our tests on 54 other crystals with direct gaps over 1.2 eV, it missed the refractive index measured below the gap by 3% on average."}, "notes": ["In a magnet one shift for all transitions is crude, and those within an ion's own shell, which colour many such crystals, are missing. If p, d or f levels of Cm form a band edge, spin–orbit coupling mixes them, which can brighten a weak or forbidden transition, though not one that parity forbids, and can shrink the spread between polarisations. r²SCAN misplaces the f levels of Cm, so the transitions from or to them are unreliable.", "The onsets share the error of HSE06's gap. We have no test on such magnets, and in our tests on four magnetic dioxides of actinides HSE06 missed the measured gap by 0.3 eV on average.", "The remaining notes are on the crystal's structure and ground state.", "Nearly all the compounds of Cm from which the hull is built are copies of like elements' compounds, so a missing competing phase is likelier than usual.", "r²SCAN can choose the wrong magnetic order, or give one to a crystal that really has none."], "caution": "The crystal's structure or ground state is in some doubt; see the notes after the results.", "structure": {"cell": {"a": 10.06, "c": 5.696}, "sites": [["Mn", "1a", 0, 0, 0.0067], ["Cm", "3d", 0.1254, 0.3571, 0.2434], ["Cm", "3d", 0.3568, 0.2312, 0.7374], ["Si", "1b", "1/3", "2/3", 0.6573], ["Si", "1c", "2/3", "1/3", 0.1492], ["S", "1b", "1/3", "2/3", 0.0246], ["S", "1c", "2/3", "1/3", 0.5171], ["S", "3d", 0.0882, 0.2472, 0.7707], ["S", "3d", 0.1105, 0.5877, 0.5119], ["S", "3d", 0.247, 0.1612, 0.2513], ["S", "3d", 0.5228, 0.1102, 0.0055]], "relaxed_in": "r²SCAN", "starting_structure": "a guess, made by putting other elements into another crystal's structure, with its cell estimated from like compounds, by learned potentials and a fit to DFT's volumes"}, "values": {"refractive_index_at_long_wavelengths": 2.58, "electronic_permittivity": 6.65, "refractive_index_at_589_nm": 2.74, "refractive_index_at_589_nm_by_polarisation": {"across c": 2.75, "along c": 2.72}, "birefringence_at_long_wavelengths": 0.016, "birefringence_at_589_nm": 0.024, "abbe_number": null, "onset_of_direct_absorption_at_1_per_μm_eV": 2.65, "onset_above_band_gap_eV": 0.08, "onset_of_direct_absorption_at_10_per_μm_eV": 3.11, "direct_absorption_at_589_nm_per_μm": 0, "efficiency_of_an_ideal_solar_cell_0.5_μm_thick_by_direct_absorption_percent": 8.6}, "ground_state": {"method": "r²SCAN", "program": "dft", "energy_above_hull_meV_per_atom": 0, "magnetic_order": "antiferromagnetic"}, "notes_on_the_results": {"notes": ["Every transition is moved up by 0.84 eV, which makes the least direct gap 2.64 eV, as in HSE06. The band gap in HSE06 is 2.57 eV, and without phonons nothing is absorbed between the two.", "The transition across r²SCAN's least direct gap is weak: its Kane energy 2|p|²/m is 0.04 eV, as a mean over polarisations (0.06 across c and 0.00 along c). The first transition at that point whose mean Kane energy is 1 eV or more lies 1.88 eV higher.", "Some polarisation reaches 1 per μm at 2.64 eV, and at 2.80 eV all of them do, a spread of 0.16 eV. By axis, it is first reached at 2.64 eV across c and 2.80 eV along c. In between, the strongest absorption falls back to 1.6 per μm, at 2.77 eV.", "Up to 10 eV, the mean ε₂, smoothed by 0.1 eV, has peaks of 1.8 at 3.2 eV and 10 at 6.8 eV.", "The mean index rises by 0.1702 from 656 to 486 nm, for an Abbe number of 10.2, which doesn't count, since the crystal absorbs at or near those wavelengths.", "Sunlight (AM1.5G) offers 5.4 mA/cm² above the band gap of 2.57 eV, of which a film 500 nm thick on a mirror, with no reflection at its front, absorbs 4.1 by direct transitions. With only the radiative loss of a perfect absorber with that gap, a film's efficiency would be 8.6%.", "The remaining notes are on the crystal's structure and ground state.", "Without a U, the gap in r²SCAN of a compound with moments on an open d shell can be several times too narrow."]}, "run_times": {"this_property": ["HSE06 single point with band energies (46 atoms, 9 k-points, bands at 3 k-points, spin-polarised): 18 min on 32 vCPUs (Intel Xeon).", "r²SCAN single point with independent-particle optics, 2 runs (46 atoms, 4×4×4 k-mesh, spin-polarised): 4.1 min (1 k-point for the optics, 229 empty bands) and 40 min (341 empty bands, k·p interpolation between the k-points) on 16 vCPUs (AMD EPYC).", "Together these used 21 vCPU-hours."]}}